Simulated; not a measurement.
{"formula": "Li2BaSiS4", "space_group": "I-42m", "property": "phonon spectrum", "method": {"name": "harmonic phonons by finite displacements in r²SCAN", "program": "The DFT code for the forces and phonopy 4.13 for the interpolation, with our own scripts for the force constants and sums", "known_error": "In our tests of r²SCAN on insulators without moments, the highest optical frequency at Γ, without any longitudinal shift, was typically 1.3% from the measured one (91 crystals) and the entropy at 298 K 1.2% (62), with nine in ten within about 6 and 4%, but one soft polar mode was 30% too low."}, "notes": ["The force constants are from frozen waves at 10 distinct wavevectors, on a superlattice that is at least 16 Å across.", "The LO–TO splitting is from Born charges and ε∞ found by perturbation theory with r²SCAN.", "The optical frequencies at Γ are without the shift of the longitudinal modes.", "The sums over the modes are given whether or not the crystal survives to each temperature, and leave out anharmonicity and thermal expansion.", "An instability between the calculated wavevectors could be missed, as could a weak one to a uniform strain.", "The Debye temperature is that of a Debye spectrum with the same mean frequency, and can lie far from the usual one, which rests on the sound waves.", "The dispersion's lines are in the reciprocal axes of the conventional cell, and run from Γ up to the wave that doubles the primitive cell. A point with * is interpolated, which is least sure for the lowest branches, and can make a real mode imaginary. At ζ = 0 the longitudinal modes have their shift for that direction.", "Wavevectors q are in the reciprocal axes of the conventional cell.", "The remaining notes are on the crystal's structure and ground state.", "The gap in r²SCAN is typically 20 to 30% too narrow, by our tests."], "values": {"has_imaginary_modes": false, "highest_frequency_cm-1": 551, "optical_frequencies_at_gamma_cm-1": [96, 96, 120, 165, 173, 173, 212, 216, 216, 235, 235, 245, 281, 312, 312, 320, 320, 394, 507, 510, 510], "highest_longitudinal_frequency_at_gamma_cm-1": 551, "frequencies_at_zone_boundary_cm-1": {"q = (1/2, 1/2, 0)": [49, 72, 88, 99, 105, 122, 147, 163, 167, 174, 202, 216, 245, 262, 263, 281, 311, 317, 323, 340, 405, 517, 523, 532], "q = (1/2, 0, 1/2)": [68, 76, 90, 99, 105, 118, 145, 165, 171, 194, 206, 216, 233, 242, 258, 274, 313, 316, 336, 340, 402, 512, 521, 542], "q = (0, 0, 1)": [81, 81, 91, 112, 112, 113, 131, 167, 167, 203, 203, 206, 219, 226, 266, 285, 309, 309, 347, 347, 402, 531, 531, 537]}, "dispersion_cm-1": {"(ζ, 0, 0)": {"ζ = 0": [0, 0, 0, 96, 101, 120, 165, 173, 183, 212, 216, 216, 235, 235, 245, 281, 312, 313, 320, 367, 394, 507, 510, 551], "ζ = 1/4*": [32, 41, 61, 99, 105, 119, 152, 172, 176, 202, 213, 214, 231, 249, 251, 275, 312, 317, 321, 360, 397, 506, 517, 548], "ζ = 1/2": [63, 73, 84, 104, 114, 120, 133, 165, 168, 194, 210, 213, 225, 255, 262, 270, 313, 318, 331, 344, 402, 514, 524, 543], "ζ = 3/4*": [79, 84, 88, 108, 111, 114, 130, 166, 167, 204, 206, 214, 217, 232, 267, 276, 310, 319, 337, 344, 402, 526, 532, 536], "ζ = 1": [81, 81, 91, 112, 112, 113, 131, 167, 167, 203, 203, 206, 219, 226, 266, 285, 309, 309, 347, 347, 402, 531, 531, 537]}, "(ζ, ζ, 0)": {"ζ = 0": [0, 0, 0, 96, 101, 120, 165, 173, 183, 212, 216, 216, 235, 235, 245, 281, 312, 313, 320, 367, 394, 507, 510, 551], "ζ = 1/8*": [24, 25, 48, 93, 107, 120, 158, 173, 178, 207, 213, 214, 237, 239, 250, 278, 315, 315, 320, 363, 396, 508, 511, 550], "ζ = 1/4": [43, 48, 84, 89, 118, 121, 140, 168, 173, 189, 208, 215, 240, 247, 262, 272, 316, 318, 322, 353, 400, 512, 513, 545], "ζ = 3/8*": [50, 65, 90, 92, 119, 121, 138, 163, 171, 175, 204, 217, 244, 257, 266, 275, 313, 319, 323, 344, 404, 516, 518, 538], "ζ = 1/2": [49, 72, 88, 99, 105, 122, 147, 163, 167, 174, 202, 216, 245, 262, 263, 281, 311, 317, 323, 340, 405, 517, 523, 532]}, "(0, 0, ζ)": {"ζ = 0": [0, 0, 0, 96, 96, 133, 165, 173, 173, 212, 216, 235, 235, 245, 256, 290, 312, 312, 320, 320, 394, 510, 510, 543], "ζ = 1/4*": [29, 29, 46, 98, 98, 129, 158, 172, 172, 207, 218, 231, 231, 241, 262, 288, 309, 309, 327, 327, 395, 512, 512, 542], "ζ = 1/2": [55, 55, 84, 103, 103, 120, 141, 170, 170, 202, 220, 220, 222, 232, 271, 282, 308, 308, 337, 337, 398, 519, 519, 540], "ζ = 3/4*": [74, 74, 95, 109, 109, 122, 124, 168, 168, 204, 208, 208, 223, 225, 270, 282, 308, 308, 344, 344, 401, 528, 528, 538], "ζ = 1": [81, 81, 91, 112, 112, 113, 131, 167, 167, 203, 203, 206, 219, 226, 266, 285, 309, 309, 347, 347, 402, 531, 531, 537]}}, "density_of_states": {"bin_width_cm-1": 40, "percent_of_modes": [1, 8, 14, 7, 11, 14, 12, 7, 10, 1, 3, 0, 5, 8]}, "mean_frequency_cm-1": 247, "mean_frequency_by_element_cm-1": {"Li": 281, "Ba": 90, "Si": 396, "S": 232}, "debye_temperature_of_the_mean_frequency_K": 474, "widest_gap_cm-1": 99, "branch_groups": [{"branches": 16, "range_cm-1": [0, 290], "kinetic_energy_percent": {"S": 58, "Ba": 19, "Li": 17}}, {"branches": 4, "range_cm-1": [308, 367], "kinetic_energy_percent": {"Li": 79, "S": 20}}, {"branches": 1, "range_cm-1": [394, 407], "kinetic_energy_percent": {"S": 91}}, {"branches": 3, "range_cm-1": [506, 551], "kinetic_energy_percent": {"Si": 63, "S": 35}}], "zero_point_energy_meV_per_atom": 45.9, "vibrational_free_energy_meV_per_atom": {"50 K": 46, "100 K": 43, "200 K": 29, "298 K": 6, "600 K": -106, "1000 K": -311}, "vibrational_entropy_J_per_K_mol_atoms": {"50 K": 2.4, "100 K": 7.9, "200 K": 18.6, "298 K": 26.7, "600 K": 42.9, "1000 K": 55.3}, "isochoric_heat_capacity_J_per_K_mol_atoms": {"50 K": 4.9, "100 K": 11.6, "200 K": 18.9, "298 K": 21.7, "600 K": 24.0, "1000 K": 24.6}, "isochoric_specific_heat_at_298_K_J_per_g_K": 0.564, "mean_on_site_force_constant_N_per_m": {"Li": 34, "Ba": 80, "Si": 311, "S": 132}, "rms_displacement_along_one_axis_at_298_K_Å": {"Li": 0.148, "Ba": 0.101, "Si": 0.09, "S": 0.106}, "rms_displacement_along_one_axis_at_0_K_Å": {"Li": 0.098, "Ba": 0.04, "Si": 0.048, "S": 0.055}, "rms_displacement_by_axis_at_298_K_Å": {"Li": {"c": 0.168, "perpendicular to c": 0.136}, "Ba": {"c": 0.1, "perpendicular to c": 0.102}, "Si": {"c": 0.096, "perpendicular to c": 0.087}, "S": {"c": 0.113, "perpendicular to c": 0.103}}}, "structure": {"cell": {"a": 6.603, "c": 8.078}, "sites": [["Li", "4d", 0, 0.5, 0.25], ["Ba", "2a", 0, 0, 0], ["Si", "2b", 0, 0, 0.5], ["S", "8i", 0.1863, 0.1863, 0.3471]], "relaxed_in": "r²SCAN", "starting_structure": "a calculated one, made by putting other elements into a structure from the Materials Project or the Crystallography Open Database and relaxing it with the learned potential PET-OMat"}, "ground_state": {"method": "r²SCAN", "program": "dft", "energy_above_hull_meV_per_atom": 0, "magnetic_order": "none"}, "notes_on_the_results": {"notes": ["The zone's boundary is listed only where a wave doubles the cell. The softest mode there has 78% of its kinetic energy on Ba and 18% on S, and moves the atoms mostly perpendicular to c. Ba moves furthest."]}, "run_times": {"this_property": ["r²SCAN single point, 11 runs (8 atoms, 128 k-points): 11 to 19 s each on 4 vCPUs (Intel Xeon), summing to 3.0 min.", "r²SCAN single point, 67 runs: from 8 s (16 atoms, 64 k-points) to 33 s (32 atoms, 32 k-points) on 16 vCPUs, summing to 19 min.", "r²SCAN DFPT permittivity and Born charges with their ground state (8 atoms, 75 k-points, further k-points of its own for the field's response): 20 s on 4 vCPUs (Intel Xeon 6975P-C).", "phonopy, phonon spectrum and thermal properties from given force constants (8 atoms): 4 s on 4 vCPUs (AMD EPYC).", "phonopy, phonon density of states from given force constants (8 atoms): 3 s on 4 vCPUs (AMD EPYC).", "phonopy, phonon dispersion from given force constants (8 atoms): 2 s on 4 vCPUs (AMD EPYC).", "Together these used 5.3 vCPU-hours."]}}